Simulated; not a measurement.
{"formula": "Hg0.933Ru0.067S", "space_group": "F-43m", "property": "random alloy", "of": {"alloy": "Hg1-xRuxS", "x": 0.067}, "method": {"name": "r²SCAN+rVV10 on a special quasirandom cell of 60 atoms, at 0 K and without the entropy of mixing", "program": "The DFT code, and icet 4.0 for the arrangement", "known_error": "We have no test on such alloys, and in our tests on eight alloys of two metals, the mixing energy missed the measured or fitted one by 17 meV per atom on average, and by 48 in Cu–Au."}, "notes": ["In our tests two codes' mixing energies differed by up to 1.3 meV per atom, which here would be 0.04 eV in the interaction parameter.", "In our tests on metals, r²SCAN made strong magnets' moments 14% too large on average, and gave moments to many that have no magnetic order, which can also shift a mixing energy.", "Without a U, r²SCAN's gap in a compound with moments on an open d shell can be several times too narrow, or missing.", "Spin–orbit coupling is left out, though it is strong on Ru, and can change or remove the moments, and with them the order and any gap.", "The cell holds only 2 Ru atoms, so it is a rough stand-in for a random alloy.", "The distances are means over each shared site's 4 nearest atoms.", "The formation energy is relative to solid Hg, hcp Ru and orthorhombic S₈."], "caution": "Some of these results are doubtful; see the notes after them.", "structure": {"cell": {"a": 5.856}, "sites": [[{"Hg": 0.933, "Ru": 0.067}, "4a", 0, 0, 0], ["S", "4c", 0.25, 0.25, 0.25]], "relaxed_in": "r²SCAN+rVV10", "starting_structure": "one between the relaxed HgS and RuS, both begun in the structure of HgS, which is a measured one from the Crystallography Open Database"}, "values": {"mixing_energy_meV_per_atom": 40.6, "interaction_parameter_eV_per_shared_site": 1.305, "formation_energy_eV_per_atom": -0.161, "net_spin_moment_μB_per_atom": 0.02, "mean_sizes_of_spin_moments_in_atomic_spheres_μB": {"Ru": 0.29}, "density_g_per_cm3": 7.48, "volume_Å3_per_atom": 25.1, "volume_above_vegards_law_percent": 0.5, "mean_nearest_neighbour_distances_Å": {"Hg–S": 2.56, "Ru–S": 2.25}}, "ground_state": {"method": "r²SCAN+rVV10", "program": "dft", "energy_above_hull_meV_per_atom": 122}, "notes_on_the_results": {"notes": ["Those differ slightly, which adds to the error of any difference between the runs, and can by itself fail a check.", "By a learned potential, RuS would distort in this structure and gain 105 meV per atom. Its energy and volume leave that out, while the alloy's cell was free to distort, so the mixing energy may be too low, and the departure from Vegard's law may be the distortion's.", "Among measured and predicted phases the hull is of HgS (P3_221), RuS2 (Pa-3) and Hg, and lies 81 meV per atom below the end members in this structure, from which the mixing energy is taken.", "The mixing energy takes the end members on the cell's own k-points, and would be 40.6 meV per atom with them on their usual meshes. In our tests on small cells of metals, the k-points left errors of up to 4 meV per atom in the mixing energy.", "Neither end member was found to have moments, and the cell was started with parallel spins on Ru. Another cell, which was started without spin, gave a mixing energy of 41.6 meV per atom, at x = 0.0667. No other start was tried, so a lower state may exist.", "The structure is the supercell's average, in HgS's symmetry, and the atoms lie up to 0.40 Å from its sites. A learned potential took the relaxation's first steps, and DFT finished it."]}, "run_times": {"this_property": ["r²SCAN+rVV10 single point, 4 runs (2 atoms): from 3 s (6×6×6 k-mesh, spin-polarised) to 6 s (1,024 k-points, spin-polarised, light settings) on 4 vCPUs (AMD EPYC), summing to 18 s.", "r²SCAN+rVV10 relaxation, 2 runs (2 atoms, 4 steps): 6 s (16×16×16 k-mesh) and 7 s (12×12×12 k-mesh) on 4 vCPUs (AMD EPYC).", "r²SCAN+rVV10 single point with band energies, 3 runs (2 atoms, 1,024 k-points): from 5 s (bands at 145 k-points) to 5 s (bands at 2 k-points) on 4 vCPUs (AMD EPYC), summing to 15 s.", "r²SCAN+rVV10 single point with density of states (2 atoms, 14×14×14 k-mesh): 4 s on 4 vCPUs (AMD EPYC).", "r²SCAN+rVV10+SOC single point with density of states (2 atoms, 14×14×14 k-mesh): 7 s on 16 vCPUs (AMD EPYC).", "r²SCAN+rVV10+SOC single point with band energies, 2 runs (2 atoms, 14×14×14 k-mesh): 7 s (with a search for the band edges over many further k-points) and 8 s (bands at 7 k-points) on 4 vCPUs (AMD EPYC).", "The learned potential PET-MAD, first guess at the structure, which DFT may not use (2 atoms): 12 s on 4 vCPUs (Intel Xeon).", "r²SCAN+rVV10 single point, 9 runs: from 4 s (2 atoms, 12×12×12 k-mesh, light settings) to 24 s (2 atoms, 2,880 k-points) on 4 vCPUs (AMD EPYC), summing to 87 s.", "r²SCAN+rVV10 single point, 2 runs (60 atoms, 96 k-points): 3.8 min and 9.1 min (spin-polarised) on 16 vCPUs (AMD EPYC).", "r²SCAN+rVV10 relaxation, 5 runs (2 atoms, spin-polarised): from 6 s (1,024 k-points, 2 steps) to 17 s (14×14×14 k-mesh, 4 steps) on 4 vCPUs (AMD EPYC), summing to 59 s.", "r²SCAN+rVV10 relaxation, 4 runs: from 5 s (2 atoms, 18×18×18 k-mesh, spin-polarised, 4 steps) to 12 min (60 atoms, 36 k-points, spin-polarised, 7 steps) on 16 vCPUs (AMD EPYC), summing to 14 min.", "r²SCAN+rVV10 single point (2 atoms, 5×5×5 k-mesh, spin-polarised): 11 s on 4 vCPUs (AMD EPYC).", "r²SCAN+rVV10 single point with band energies (2 atoms, 11×11×11 k-mesh, bands at 199 k-points): 7 s on 4 vCPUs (AMD EPYC).", "The learned potential PET-OMat, relaxations of the shaken end members, with the choice of their supercell (60 atoms): 36 s on 4 vCPUs (Intel Xeon).", "icet and the learned potential PET-OMat, search for a special quasirandom structure, and its relaxation to start DFT from (60 atoms): 34 s on 4 vCPUs (Intel Xeon).", "r²SCAN+rVV10 relaxation, unconverged (60 atoms, 36 k-points, 6 steps): 7.7 min on 16 vCPUs (AMD EPYC).", "Together these used 9.7 vCPU-hours.", "Of these, the runs added for a random alloy's supercell (methods run: r²SCAN+rVV10, a learned potential) used 9.6 vCPU-hours.", "A calculation may also rest on runs that weren't added for it.", "Its runs, timed or not, include those on its pure end members."]}}